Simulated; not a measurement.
{"formula": "NiPd2Pt9", "space_group": "P4/mmm", "property": "orbital make-up of the electronic states", "method": {"name": "r²SCAN, with Löwdin's projections of the states", "program": "our DFT code", "known_error": "In our tests on 61 crystals, our DFT code and VASP agreed within 0.05 eV on a centre and 1 point on a share nine times in ten, but another choice of orbitals often changes a share by 10 to 60% of itself, and typically moves a centre by 0.1 eV, or by 0.3 for an early metal's d and 0.7 for a metal's p."}, "notes": ["Our DFT code projects the states on free atoms' orbitals, made orthogonal by Löwdin's method, and our own script averages over energy, so counts and shares are approximate.", "A shell's centre is the mean energy of the middle 80% of its filled states, over all its element's atoms, and its marks are the means around their 10% and 90% points. Its count includes its share of the bonds, so a formally empty shell has one too.", "Energies are from the Fermi level, and states are counted down to −12 eV. A shell may have gaps between its marks, so its centre is a mean and needn't be a level. Weight in a distant band can pull a mark far out, and the centre too.", "Densities of states are of both spins, and are converged to about 5%, except beside narrow peaks and in dips. Those at the Fermi level are averaged over about 0.1 eV, so beside a steep edge they take in its tail.", "The rest of the states lies in shells that aren't named, such as most elements' outer s, or in no orbital, as between the atoms. Most metals' empty p shells aren't projected on, so their neighbours' counts and shares take in part of that weight.", "These states are calculated without spin–orbit coupling, which would split Pt 5d.", "The remaining notes are on the crystal's structure and ground state.", "r²SCAN can give a metal moments that are too large, or that the real one lacks, and can choose the wrong order."], "values": {"filled_shells": {"Ni 3d": {"electrons_per_atom": 8.7, "centre_eV": -2.17, "lower_mark_eV": -4.4, "upper_mark_eV": -0.5}, "Pd 4d": {"electrons_per_atom": 9.2, "centre_eV": -2.83, "lower_mark_eV": -5.6, "upper_mark_eV": -0.5}, "Pt 5d": {"electrons_per_atom": 8.9, "centre_eV": -3.4, "lower_mark_eV": -6.0, "upper_mark_eV": -0.7}}, "mean_states_per_eV_per_atom_in_ranges_from_the_fermi_level": {"−1.5 to 0 eV": 1.41, "−0.3 to 0 eV": 1.55, "0 to 0.3 eV": 1.19, "0 to 1.5 eV": 0.58}, "shares_at_the_fermi_level_percent": {"Pt 5d": 70, "Pd 4d": 15, "Ni 3d": 9, "the rest": 6}}, "structure": {"cell": {"a": 3.901, "c": 11.739}, "sites": [["Ni", "1a", 0, 0, 0], ["Pd", "2g", 0, 0, 0.3302], ["Pt", "1c", 0.5, 0.5, 0], ["Pt", "2e", 0, 0.5, 0.5], ["Pt", "2h", 0.5, 0.5, 0.3298], ["Pt", "4i", 0, 0.5, 0.1595]], "relaxed_in": "r²SCAN", "starting_structure": "a calculated one from the Alexandria database"}, "ground_state": {"method": "r²SCAN", "program": "our DFT code", "energy_above_hull_meV_per_atom": 1, "magnetic_order": "ferromagnetic"}, "notes_on_the_results": {"notes": ["Within 1.5 eV of the Fermi level the density of states, per eV and atom and averaged over about 0.1 eV, is highest (1.64) at −0.25 eV. Within 1.5 eV of the Fermi level it is lowest (0.26) at the upper end of that range."]}, "run_times": {"this_property": ["Our DFT code, r²SCAN single point with density of states, 2 runs (12 atoms, 1,734-point k-mesh for the density of states, spin-polarised): 45 s (243 k-points) and 95 s (980 k-points) on 16 vCPUs (AMD EPYC)."]}}